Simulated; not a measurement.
{"formula": "CrP", "space_group": "P-6m2", "property": "Bader charges", "method": {"name": "r²SCAN, with Bader's analysis of the density", "program": "our DFT code", "known_error": "In our tests on over 100 crystals, our DFT code's and VASP's mean charges of an element differed by 0.01 e in the median, and by about 0.3 e at most, in perchlorates, where our DFT code's match a calculation with all the electrons."}, "notes": ["A Bader charge is not an oxidation state: in a salt it's usually smaller, and in an alloy it also counts how the atoms share the space.", "Our own script averages the atoms' charges, and gives any maximum of the density on a bond between two like atoms of a non-metal or metalloid to those atoms.", "Electrons between the atoms, as in an electride, count as an atom's unless the density has a maximum there.", "The remaining notes are on the crystal's structure and ground state.", "r²SCAN puts the magnetic metals Cr, Fe and Co too low in energy beside many of their compounds, so one that has been made can seem unstable, most of all where that element is among its competing phases."], "caution": "The crystal's structure or ground state is in some doubt; see the notes after the results.", "values": {"mean_charges_e": {"Cr": 0.81, "P": -0.81}, "mean_basin_volumes_Å3": {"Cr": 9.5, "P": 14.7}}, "structure": {"cell": {"a": 3.063, "c": 2.976}, "sites": [["Cr", "1a", 0, 0, 0], ["P", "1d", "1/3", "2/3", 0.5]], "relaxed_in": "r²SCAN", "starting_structure": "a calculated one from the Open Quantum Materials Database"}, "ground_state": {"method": "r²SCAN", "program": "our DFT code", "energy_above_hull_meV_per_atom": 180, "magnetic_order": "none"}, "notes_on_the_results": {"notes": ["The remaining notes are on the crystal's structure and ground state.", "The crystal lies 180 meV per atom above another structure of this formula, one from the Materials Project in space group Pnma."]}, "run_times": {"this_property": ["Our DFT code, r²SCAN single point with Bader charges (2 atoms, 22×22×22 k-mesh): 12 s on 4 vCPUs (Intel Xeon)."]}}